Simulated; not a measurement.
{"film": "amorphous In–Ga–Sn oxide (In:Ga:Sn = 4:1:1)", "defect": "one H in an oxygen vacancy", "series": "Single H atoms in oxygen vacancies in amorphous In–Ga–Sn oxide (In:Ga:Sn = 4:1:1), from site to site", "method": "Plane-wave PAW DFT in our DFT code, at the one k-point (¼, ¼, ¼) and at the film's own fixed lattice. r²SCAN found the structures, with the middle of a smooth cutoff at 330 eV in the searches and then at 540 eV. HSE06, DD-PBE0 and HISS are single points at those structures, at 510 eV. DD-PBE0 has 1/ε∞ = 0.254 of exact exchange, by the film's calculated ε∞, and HISS is a double range-separated hybrid. An even number of electrons was relaxed without spin, and then tested for a lower magnetic state in r²SCAN, but in the hybrids only at saddles with a narrow gap. \"HSE06, relaxed\" is no single point, but has each structure converged again in HSE06. At each charge DFT relaxed starting structures about the site, and for a full shell that stayed there a learned potential proposed more. The lowest form at the site was taken, which needn't be the lowest in the cell. Where hops were searched, it then settled, step by step, into any lower minimum that it reaches with its electrons kept, either over less than 0.2 eV or, if that minimum is no hop away, by a way no higher than its lowest hop. Values are for the settled form unless they say otherwise. Only forms with the H on metal were searched, and a hydroxyl beside trapped electrons may lie lower, as one did by 1.1 eV in r²SCAN in a cell of amorphous SnO₂. Further electrons count as the defect's if a metal within 4.2 Å of the H has a good share of them, so their trap may be a new bond beside it. Some starts at −1 moved metals, an O or the H by 1 to 3 Å to make room for one, and how fast such a form arises is unknown. The learned potential followed up only the first round of those starts, and only where that gave a new or lower form. A formation energy has the Fermi level at the conduction edge, counts O from ½O₂ and H from ½H₂ at rest, and has Kumagai and Oba's correction for a charge's images. A level (q/q′) is the Fermi level at which those charges tie. Levels are counted from the same method's conduction edge in the perfect cell, with its atoms at rest, so a negative one is in the gap and a positive one in the band. That edge is at Γ, from a 2×2×2 mesh. Electrons that spread over more than a quarter of the atoms are the band's, and give no value. Atoms' shares and charges, lengths and harmonic wavenumbers are r²SCAN's. A free energy adds the ideal gas and three modes for each atom that comes or goes, and no other change in the film's vibrations or edges. To see whether the glass itself had relaxed, each full shell's form was undone, with any missing O put back in the best of up to 25 holes. A form one hop away wasn't, and may include such a gain. It's the end of one of the lowest few hops, and others may end lower. A metal counts as bonded to O and to H within 2.65 and 2.45 Å for In, 2.35 and 2.2 Å for Ga and 2.6 and 2.35 Å for Sn. A bond to O is broken or made if it passes that by 0.15 Å on both sides. Coordinates are in Å from the O, the vacant site, the H or the middle of two H.", "film's_making": "The film is modelled by 6 cubic and periodic cells of 155 atoms, with no surface and no hydrogen of their own. They're fully oxidised (In at +3, Ga at +3, Sn at +4), so no cation dopes them, and they have no carriers. A learned potential cooled each from a melt, at 30 K/ps from 1,900 to 700 K, at no pressure. Its cations began mixed at random, and cells so small can't show whether they would separate. r²SCAN relaxed the cells to zero pressure, though a cube keeps a shear stress, mostly of 1 to 2 GPa, and aged them: it put a vacancy (neutral, and +2) or a proton at each O, or a hydride beside each metal atom, relaxed, undid that and relaxed again, and kept forms that were over 0.04 eV lower with no O–O or metal–metal bond. A wider search can still find lower ones. A sputtered or ALD film isn't made so, and its structure may differ.", "known_errors": "A random sample of defects was repeated, across some tens of amorphous oxides of In or Sn with various other cations. At the same structures, 34 r²SCAN levels differed in VASP by 0.03 eV, and 70 formation energies by 0.05 (root mean squares; 2 and 4% of the gap). From each method's conduction edge, 136 levels lay on average 0.53 eV higher in r²SCAN than in the RPA with G₀W₀'s edge, and 0.38 higher in HSE06 (20 and 14% of G₀W₀'s gap). DD-PBE0's and HISS's differed from the RPA's by 2 and 4% of it (root mean squares), though their gaps are 19 and 23% wider. None of those was a one-electron level, or that of a hydroxyl's own search. The following tests are of the same methods in amorphous In–Ga–Zn oxides, and not in this film. At 34 sites r²SCAN's search was repeated with twice the effort and another seed. Of their 60 forms, 49 kept their energy within 0.05 eV. Seven came out lower, by up to 0.4 eV (about 30% of r²SCAN's gap), and four higher, by up to 0.75. Forms in five compositions were relaxed again in cells eight times as large, in r²SCAN at the lower cutoff and with no new search. Some bare vacancies then gave their electrons to the band, and fell by 0.4 to 1.5 eV (30% of r²SCAN's gap or more), so the small cell can hold forms that a film wouldn't. They were all three neutral ones whose filled level lay within 0.3 eV of the conduction edge, three of 13 from there to 0.7, and seven of nine at +1 within 0.6, but none of 13 deeper forms. With electrons kept at the defect, 39 levels moved by 0.05 eV (root mean square; 4% of that gap), and 81 formation energies by 0.06, but 20 others, in which more than five atoms move over 0.5 Å, by 0.18 (15%). Those tests were made before starts that rearrange the film were added at −1. With about twice the starts, that form's energy then stayed within 0.05 eV at 11 of 16 sites, fell at two, by up to 0.7 eV (about half of r²SCAN's gap), and rose at three, by up to 0.5. In cells eight times as large, 20 forms with two electrons trapped beside one H were relaxed again too. Five of the nine whose filled level lay over r²SCAN's conduction edge or within 0.3 eV of it gave them to the band, but none of 11 deeper ones. With their electrons kept, their levels moved by 0.05 eV (root mean square; 3% of r²SCAN's gap).", "lab_check": "Nothing that this method gives for defects in this film has been checked against measurements. Against six measured amorphous oxides with Sn or Mg, HSE06's gaps were on average 31% too narrow, and HISS's and DD-PBE0's 12 and 15% off (root mean squares). What follows is of the same method in oxides of In, Ga and Zn alone. We found no measured thermodynamic level or formation energy of this defect in an amorphous film, so those and their trends with composition are unchecked. In crystalline ZnO, r²SCAN makes H on an O site a shallow donor, as is observed. Five of hydrogen's harmonic wavenumbers in crystalline ZnO and In₂O₃ were 5.3% from measured ones in r²SCAN (root mean square, with the stretches' anharmonicity taken out), which just misses our bar of 5%. This defect's two were 8% low and 5% high. HSE06's gap of amorphous InGaZnO₄ is 21% under measured ones, and DD-PBE0's and HISS's are 8 to 9% over.", "cell": {"atoms": "In40 Ga10 Sn10 O95", "side_Å": 12.66, "film's_density_g/cm³": 6.61}, "site": "cell 5, site 76 (In3Ga), an O that was chosen at random, apart from its cell's others, but its defect then led to a lower form of the cell, in which it needn't be a typical one", "that_O_in_the_perfect_film": {"its_metals_(and_how_many_O_each_has)": "Ga at 1.97 Å (5 O), In at 2.18 Å (6 O), In at 2.22 Å (6 O), In at 2.25 Å (6 O)", "Bader_charge_e": -1.29, "electron's_potential_energy_over_the_mean_at_O_eV": -0.4, "atoms_within_3.5_Å_xyz": "O 0.00 0.00 0.00; Ga -1.66 -1.00 -0.36; In 1.53 -0.01 -1.55; In 0.13 2.19 0.34; In 0.41 -0.43 2.17; O -0.94 -1.94 1.45; O 2.14 1.69 -0.36; O -2.38 0.55 -1.39; O 0.86 1.67 2.41; O -1.95 2.35 1.00; O 0.66 -1.89 -2.53; O -3.15 -0.55 0.80; O 2.83 -1.59 -0.94; O 2.73 -0.47 2.12"}, "cell's_gap_eV": {"r²SCAN": 1.1, "HSE06": 2.12, "DD-PBE0": 2.86, "HISS": 3.11, "HSE06, relaxed": 2.21}, "calculated_static_permittivity_in_the_correction": 15.8, "charges": [{"charge": "+1", "starting_structures": "30", "hydrogen_is": "H on metal", "hydrogen": [{"nearest_O_Å": 2.483, "its_metals": "In at 1.91 Å (5 O), In at 1.99 Å (5 O)", "Bader_charge_e": -0.43}], "from_the_chosen_site_Å": 0.51, "film's_change": {"furthest_move": "O by 1.17 Å", "move_over_0.5_Å": "6 O, 1 In and 1 Ga", "bonds_broken": "2 In–O and 1 Ga–O", "bonds_made": "3 In–O and 1 Ga–O"}, "atoms_within_3.5_Å_xyz": "H 0.00 0.00 0.00; In 1.31 -0.43 -1.32; In 0.14 1.93 0.44; O 2.08 1.34 -0.23; O -0.68 -2.03 1.32; In 0.27 -0.69 2.52; O -2.51 -0.33 -0.82; O 0.75 1.33 2.55; O -1.96 2.00 1.01; Ga -2.09 -2.15 -0.12; O 0.61 0.86 -2.86; O 0.33 -2.26 -2.27; Ga -3.21 1.10 0.06; O 2.61 -2.11 -0.64", "H's_wavenumbers_cm⁻¹": [1214, 1072, 577], "formation_energy_eV": {"r²SCAN": 2.62, "HSE06": 2.46, "DD-PBE0": 2.78, "HISS": 2.98, "HSE06, relaxed": 2.47}, "of_which_the_images'_correction_in_r²SCAN_eV": 0.14, "a_lower_form_one_hop_away": {"hop": "from H on metal to a hydroxyl", "barrier_in_r²SCAN_eV": 1.34, "formation_energy_eV": {"r²SCAN": 2.22, "HSE06": 1.94, "DD-PBE0": 2.27, "HISS": 2.55, "HSE06, relaxed": 1.92}}, "to_add_for_a_free_energy_eV": {"note": "Those two gases can't be in equilibrium together. In H₂, water sets a far lower potential for O, which wasn't calculated."}}, {"charge": "0", "starting_structures": "3, of which 2 gave electrons to the conduction band", "hydrogen_is": "H on metal", "hydrogen": [{"nearest_O_Å": 2.68, "its_metals": "In at 1.87 Å (5 O), In at 2.04 Å (5 O)", "Bader_charge_e": -0.46}], "trapped_electrons": {"of_the_highest_filled_level": "Sn with 4 O has 32% (and gains 0.56 e)"}, "from_the_chosen_site_Å": 0.64, "film's_change": {"furthest_move": "Sn by 2.23 Å", "move_over_0.5_Å": "1 Sn, 8 O, 3 In and 1 Ga", "bonds_broken": "2 In–O, 1 Ga–O and 4 Sn–O", "bonds_made": "4 In–O, 1 Ga–O and 2 Sn–O"}, "trapped_electrons'_Kohn–Sham_level_eV": {"r²SCAN": -0.17, "HSE06": -0.69, "DD-PBE0": -1.37, "HISS": -1.28, "HSE06, relaxed": -0.67}, "formation_energy_eV": {"r²SCAN": 5.08, "HSE06": 4.88, "DD-PBE0": 4.9, "HISS": 5.15, "HSE06, relaxed": 4.89}}, {"charge": "−1", "starting_structures": "94, of which 67 gave electrons to the conduction band, 6 trapped their charge elsewhere in the film and 2 went to another place or bonding", "hydrogen_is": "H on metal", "hydrogen": [{"nearest_O_Å": 2.645, "its_metals": "In at 1.84 Å (5 O), In at 2.13 Å (5 O)", "Bader_charge_e": -0.46}], "trapped_electrons": {"of_the_highest_filled_level": "Sn with 4 O has 32% (and gains 1.00 e)"}, "from_the_chosen_site_Å": 0.67, "film's_change": {"furthest_move": "Sn by 2.05 Å", "move_over_0.5_Å": "1 Sn, 8 O, 4 In and 1 Ga", "bonds_broken": "3 In–O, 1 Ga–O and 4 Sn–O", "bonds_made": "5 In–O and 2 Sn–O"}, "atoms_within_3.5_Å_xyz": "H 0.00 0.00 0.00; In 1.11 0.33 -1.43; In 0.39 -0.59 2.00; O 0.36 1.53 2.12; O -1.47 -1.59 1.75; O 1.79 2.13 -0.38; O 2.36 -1.34 -0.75; In -0.05 2.78 0.47; O 0.11 -1.70 -2.35; Ga -2.53 -1.53 0.05; O -2.95 0.31 -0.48; O 1.08 -2.63 1.17; In 0.82 -3.00 -0.90; O 0.47 1.54 -3.04; O 2.47 -0.14 2.40", "H's_wavenumbers_cm⁻¹": [1426, 759, 624], "trapped_electrons'_Kohn–Sham_level_eV": {"r²SCAN": -0.19, "HSE06": -0.72, "DD-PBE0": -1.4, "HISS": -1.22, "HSE06, relaxed": -0.81}, "formation_energy_eV": {"r²SCAN": 5.29, "HSE06": 4.89, "DD-PBE0": 4.58, "HISS": 4.84, "HSE06, relaxed": 4.86}, "of_which_the_images'_correction_in_r²SCAN_eV": 0.02, "to_add_for_a_free_energy_eV": {"note": "Those two gases can't be in equilibrium together. In H₂, water sets a far lower potential for O, which wasn't calculated."}}], "level_(+1/−1)_from_the_conduction_edge_eV": {"r²SCAN": 1.33, "HSE06": 1.22, "DD-PBE0": 0.9, "HISS": 0.93, "HSE06, relaxed": 1.2}, "that_level_with_the_lower_forms_one_hop_away_eV": {"r²SCAN": 1.53, "HSE06": 1.48, "DD-PBE0": 1.16, "HISS": 1.15, "HSE06, relaxed": 1.47}, "stable_charge_at_the_conduction_edge,_before_any_hop": {"r²SCAN": "+1", "HSE06": "+1", "DD-PBE0": "+1", "HISS": "+1", "HSE06, relaxed": "+1"}, "those_methods_agree_on_it": true, "notes": ["Adding this defect and undoing it lowered the cell by 0.45 eV in r²SCAN, so the search began again from the lower cell, in which the chosen O may have moved, and all values are counted from that.", "At charge 0, in r²SCAN, the highest filled level lies over the conduction edge or within 0.6 eV of it, so in a larger cell the band may take its electrons.", "At charge −1, in r²SCAN, the highest filled level lies over the conduction edge or within 0.3 eV of it, so in a larger cell the band may take its electrons.", "At charge −1, a start whose charge was trapped further off, and so doesn't count as this defect's, lay 1.2 eV lower in the search.", "At charge −1, a start in which the vacancy or its H went to another place or bonding lay 0.9 eV lower in the search.", "At charge −1, the film doesn't go back once the defect is undone, but in r²SCAN stays 1.45 eV over where it began."], "note_on_the_runs": "A run of rough relaxations has up to four, with the time of all and the steps of the longest.", "run_times": ["rough r²SCAN relaxations of a search, in our DFT code, 97 runs (155 atoms): 50 to 3,172 s each on 4 vCPUs (AMD EPYC, Intel Xeon).", "relaxations with a learned potential, and not DFT, 5 runs (155 atoms): 7 to 9 s each on one shared H100.", "r²SCAN relaxation and single point, in our DFT code, 6 runs (155 atoms): 203 to 774 s each on 8 vCPUs (AMD EPYC, Intel Xeon).", "single points in HSE06, DD-PBE0, HISS, with the search for lower states, in our DFT code, 4 runs (155 atoms): 40 to 177 s each on one H100.", "HSE06 relaxation and single point, in our DFT code, 4 runs (155 atoms): 26 to 68 s each on one H100.", "r²SCAN force constants by finite differences, in our DFT code, 3 runs (155 atoms): 156 to 394 s each on 8 vCPUs (AMD EPYC, Intel Xeon).", "the molecule O₂ in each method, in our DFT code (2 atoms): 59 s on one H200.", "the molecule H₂ in each method, in our DFT code (2 atoms): 42 s on one H200.", "single points in r²SCAN, HSE06, DD-PBE0, HISS, with the search for lower states, in our DFT code (155 atoms): 157 s on one H100.", "single points in HSE06, with the search for lower states, in our DFT code (155 atoms): 46 s on one H100."]}